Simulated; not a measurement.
{"formula": "WFe2Pt", "space_group": "P4/mmm", "property": "altermagnetism and spin splitting", "method": {"name": "r²SCAN", "program": "dft", "known_error": "Its classing of a given order agreed with a second analysis for all 137 antiferromagnets in our tests, so it is as sure as the calculated order and structure."}, "notes": ["The values leave out spin–orbit coupling.", "The remaining notes are on the crystal's structure and ground state.", "r²SCAN puts the magnetic metals Cr, Fe and Co too low in energy beside many of their compounds, so one that has been made can seem unstable, most of all where that element is among its competing phases.", "r²SCAN can give a metal moments that are too large, or that the real one lacks, and can choose the wrong order."], "structure": {"cell": {"a": 3.927, "c": 3.487}, "sites": [["W", "1a", 0, 0, 0], ["Fe", "2e", 0, 0.5, 0.5], ["Pt", "1c", 0.5, 0.5, 0]], "relaxed_in": "r²SCAN", "starting_structure": "a calculated one from the Alexandria database"}, "values": {"is_altermagnet": false, "largest_spin_moment_within_a_sphere_μB": 2.47, "best_other_order_less_best_altermagnet_meV_per_magnetic_atom": -63}, "ground_state": {"method": "r²SCAN", "program": "dft", "energy_above_hull_meV_per_atom": 195, "magnetic_order": "antiferromagnetic"}, "notes_on_the_results": {"notes": ["In the calculated order, spins are opposed in all of the Fe–Fe pairs at 2.78 Å and in all at 3.49 Å. The real crystal's pattern can be another.", "It isn't an altermagnet, since a translation takes one spin's atoms to the other's, which makes the two spins' bands the same at every k-point. Of the orders that were searched, the best altermagnet lies 63 meV per Fe higher. That compares the best order of each sort on the structure and k-points of the search's rougher runs, and so leaves out what each gains by relaxing."]}}